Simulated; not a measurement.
{"formula": "YbMnGe", "space_group": "P-62m", "property": "a calculation that gave no result", "of": {"calculation": "small strains"}, "method": {"name": "small strains, for the crystal as relaxed in r²SCAN", "program": "The DFT code for the ground state"}, "notes": ["The remaining notes are on the crystal's structure and ground state.", "A real form can lie above another if it is made at high pressure or temperature. DFT can also misrank two forms, as r²SCAN puts rutile above anatase, and hcp Co above bcc.", "r²SCAN binds trivalent Yb too weakly, by about 0.6 eV for each Yb atom beyond its usual error, and divalent YbCl₂ by 0.4, in our tests against measurement. It also puts Yb's filled 4f levels too high, which narrows the gap of a compound of divalent Yb or closes it.", "r²SCAN can give a metal moments that are too large, or that the real one lacks, and can choose the wrong order.", "r²SCAN's large moments on Mn made several metals' volumes over 5% too large in our tests."], "caution": "The crystal's structure or ground state is in some doubt; see the notes after the results.", "structure": {"cell": {"a": 6.968, "c": 4.261}, "sites": [["Yb", "3f", 0.4233, 0, 0], ["Mn", "3g", 0.7636, 0, 0.5], ["Ge", "1a", 0, 0, 0], ["Ge", "2d", "1/3", "2/3", 0.5]], "relaxed_in": "r²SCAN", "starting_structure": "a measured one from the Crystallography Open Database"}, "ground_state": {"method": "r²SCAN", "program": "dft", "energy_above_hull_meV_per_atom": 17, "magnetic_order": "antiferromagnetic", "kind_of_order_is_decided_in_this_method": false}, "notes_on_the_results": {"notes": ["A strained cell's electrons did not reach self-consistency.", "The remaining notes are on the crystal's structure and ground state.", "The crystal lies 17 meV per atom above another structure of this formula, a measured one (COD 1531477) in space group Pnma.", "The magnetic order is undecided, since the lowest states are too close to rank with confidence.", "In its magnetic order, a distortion strains the crystal by up to 0.4% and shifts atoms by up to 0.02 Å, which is averaged out in the structure that is given.", "Spin–orbit coupling takes the ground state's density of states at the Fermi level from 1.06 to 2.37 per eV per atom. So large a change may come from a sharp peak, and is then unreliable."]}, "run_times": {"this_calculation": ["r²SCAN relaxation in a fixed cell for the elastic constants, with its SCF unconverged, 10 runs (18 atoms, 308 k-points, spin-polarised): 8.0 to 68 min each on 16 vCPUs (AMD EPYC), summing to 6.6 h.", "r²SCAN relaxation in a fixed cell for the elastic constants, 7 runs (18 atoms, 308 k-points, spin-polarised): from 21 min to 63 min (both of those: 4 steps) on 16 vCPUs (AMD EPYC), summing to 4.4 h.", "Together these used 176 vCPU-hours."]}}